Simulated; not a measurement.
{"formula": "NaTl3Mn2Cl8", "space_group": "P-3m1", "property": "relaxed structure and formation energy", "method": {"name": "r²SCAN+U+rVV10 (U = 1.7 eV on Mn)", "program": "our DFT code", "known_error": "On oxides and halides with a U in our tests, it missed measured formation enthalpies by 0.03 eV per atom and volumes by 2% on average. Its competing phases and elements may have used any of our builds. Put on one zero, their energies agreed within 0.13 meV per atom in nine of ten, but about one magnetic run in fifty ended in another state."}, "notes": ["A learned potential took the relaxation's first steps, and DFT finished it. No distortion of lower symmetry was looked for, except any that an order of spins or orbitals brings, so the crystal may be unstable against one.", "The values with spin–orbit coupling rest on a further run, with no atom moved and the spins started along c. All the others leave it out. In our tests on six compounds, our DFT code and VASP differed by 0.01 eV per atom on average in the coupling's effect on the formation energy.", "The hull is built from a list of measured and predicted phases of these elements, in the same method. Most of those were relaxed by a learned potential and then loosely by DFT, which in a few left the potential's cell as it was.", "The energies of the metals with a U, and of O₂, F₂ and Cl₂, each have a shift that is fitted to measured formation enthalpies.", "A label such as Tl1 counts that element's sites, in the structure's order.", "The formation energy is relative to bcc Na, hcp Tl, Mn's fitted energy and Cl₂'s fitted energy.", "Our list of phases has no other structure of this formula, so none was compared.", "Its gap is called direct or indirect in the zone of the magnetic cell, which is twice as large as the crystal's primitive cell and folds its bands.", "In our tests on five chlorides and bromides, the gap in r²SCAN with a U was up to 1.5 eV too narrow.", "With spin–orbit coupling a gap in r²SCAN+U+rVV10 is usually too narrow, so it needn't be nearer the real one than the gap without.", "r²SCAN+U+rVV10 can choose the wrong magnetic order, or give one to a crystal that really has none."], "caution": "Some of these results are doubtful; see the notes after them.", "values": {"formation_energy_eV_per_atom": -1.438, "energy_above_hull_meV_per_atom": 84, "band_gap_eV": 4.07, "gap_is_direct": false, "least_direct_gap_eV": 4.08, "density_g_per_cm3": 4.3, "volume_Å3_per_atom": 28.38, "magnetic_order": "antiferromagnetic", "kind_of_order_is_decided_in_this_method": true, "net_moment_μB_per_formula_unit": 0.0, "formation_energy_with_spin_orbit_eV_per_atom": -1.396, "band_gap_with_spin_orbit_eV": 3.64, "dimensions_of_bonding": 3, "is_polar": false, "nearest_neighbours_Å": {"Mn–Cl": 2.31, "Na–Cl": 2.67, "Tl–Cl": 2.94}, "neighbours": {"Na": "6 Cl at 2.67 Å [NaCl₆ octahedron, angles 81 to 99°]", "Tl1": "6 Cl at 3.41 Å", "Tl2": "4 Cl (1 at 2.94 and 3 at 3.44 Å) [TlCl₄, with angles of 64 and 142°; 6 more Cl at 3.66 Å]", "Mn": "4 Cl (1 at 2.31 and 3 at 2.36 Å) [MnCl₄ tetrahedron, angles 102 to 117°]", "Cl1": "1 Mn at 2.31 Å and 1 Tl at 2.94 Å (Mn–Cl–Tl 180°)", "Cl2": "1 Mn at 2.36 Å, 1 Na at 2.67 Å and 2 Tl at 3.41 and 3.44 Å"}, "shortest_distances_of_other_pairs_Å": {"Tl–Mn": 3.77}, "lowest_mixture_of_other_formulas": [{"formula": "TlMnCl3", "space_group": "Pnma", "share_of_atoms": 0.714, "formation_energy_eV_per_atom": -1.48, "structure_is_from": "the Materials Project"}, {"formula": "NaCl", "space_group": "Fm-3m", "share_of_atoms": 0.143, "formation_energy_eV_per_atom": -2.091, "structure_is_from": "the Materials Project"}, {"formula": "TlCl", "space_group": "Pm-3m", "share_of_atoms": 0.143, "formation_energy_eV_per_atom": -1.158, "structure_is_from": "the Materials Project"}], "energy_above_that_mixture_meV_per_atom": 84}, "structure": {"cell": {"a": 7.134, "c": 9.014}, "sites": [["Na", "1a", 0, 0, 0], ["Tl", "1b", 0, 0, 0.5], ["Tl", "2d", "1/3", "2/3", 0.1059], ["Mn", "2d", "1/3", "2/3", 0.6878], ["Cl", "2d", "1/3", "2/3", 0.432], ["Cl", "6i", 0.1628, 0.8372, 0.8048]], "relaxed_in": "r²SCAN+U+rVV10 (U = 1.7 eV on Mn)", "before_relaxation": {"source": "a calculated one from the Alexandria database", "space_group": "P-3m1", "cell": {"a": 7.39, "c": 9.092}, "sites": [["Na", "1a", 0, 0, 0], ["Tl", "1b", 0, 0, 0.5], ["Tl", "2d", "1/3", "2/3", 0.1218], ["Mn", "2d", "1/3", "2/3", 0.6996], ["Cl", "2d", "1/3", "2/3", 0.4464], ["Cl", "6i", 0.1653, 0.8347, 0.8048]]}}, "notes_on_the_results": {"notes": ["Through its 6 Cl, Na shares faces with 2 Tl, and corners with 6 Tl and 6 Mn. Through its 6 Cl, Tl1 shares faces with 2 Na, and corners with 6 Tl (Tl–Cl–Tl 178°) and 6 Mn. Through its 4 Cl, Tl2 shares a face with 1 Mn, and corners with 3 Na, 3 Tl (Tl–Cl–Tl 178°) and 1 Mn. Through its 4 Cl, Mn shares a face with 1 Tl, and corners with 3 Na and 4 Tl.", "Occupations of the d shells' natural orbitals, out of 1 for each spin, with U = 1.7 eV on Mn: Mn, majority 1.00 × 2, 0.99 × 3 and minority 0.08 × 2, 0.07, 0.04 × 2.", "Its band edges weren't searched for again with spin–orbit coupling, so its gap with that may be too wide."]}, "run_times": {"relaxation_and_ground_state": ["The learned potential PET-OMat, first guess at the structure, which DFT may not use (14 atoms): 6 s on 4 vCPUs (AMD EPYC).", "Our DFT code, r²SCAN+U+rVV10 single point, 4 runs (14 atoms, spin-polarised): from 18 s (36 k-points, light settings) to 25 s (48 k-points, light settings) on 4 vCPUs (Intel Xeon), summing to 92 s.", "Our DFT code, r²SCAN+U+rVV10 single point, 6 runs (28 atoms, spin-polarised, light settings): from 7 s to 14 s (both of those: 24 k-points) on 16 vCPUs (Intel Xeon), summing to 62 s.", "Our DFT code, r²SCAN+U+rVV10 relaxation, 4 runs (spin-polarised): from 10 s (14 atoms, 144 k-points, 2 steps) to 46 s (28 atoms, 72 k-points, 2 steps) on 16 vCPUs (Intel Xeon), summing to 99 s.", "Our DFT code, r²SCAN+U+rVV10 single point with band energies, 3 runs (28 atoms, spin-polarised): from 19 s (12 k-points, bands at 13 k-points) to 2.0 min (72 k-points, bands at 59 k-points) on 16 vCPUs (Intel Xeon), summing to 4.0 min.", "Our DFT code, r²SCAN+U+rVV10+SOC single point with band energies (28 atoms, 12 k-points, bands at 13 k-points): 71 s on 16 vCPUs (Intel Xeon).", "Together these used 2.2 vCPU-hours."]}}